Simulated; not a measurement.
{"series": "Core levels after a step on α-cristobalite SiO₂(101) with 4.9 single silanols per nm²: a precursor of Sn binds at O–H and loses NMe₂ as HNMe₂", "what_changes": "the rest of the precursor", "about": "These values are gathered from the members' own records, and the series may have further members that aren't given here. A pair of members is compared in the methods that have both. The methods disagree on it if two put it in opposite orders, each by more than any stated margin, and it's otherwise too close to tell if one is within that margin. Signs are counted likewise. A percentage is null where the mean size is within the margin. Agreement between methods doesn't show that they're right.", "quantities": [{"quantity": "Sn 3d5/2 binding energy from the clean face's vacuum level, in eV", "methods_and_checks": ["Plane-wave PAW DFT in VASP 6.6.1, as the difference of total energies with and without a core hole, corrected on a surface for the hole's periodic images. Each functional takes the same structure, which r²SCAN+rVV10 in our DFT code relaxed, mostly from a learned potential's proposal. Each element's binding energies are tied to one measured line, so the functionals' agreement on their size shows little, and it's their changes between members that test them. The runs have a frozen core, and on our test molecules r²SCAN's 2p shifts of Al, Si, P and S were on average 6 to 7% larger than all-electron PySCF's, by up to 0.6 eV, and some metals' were off by as large a share or more. A small shift whose initial- and final-state parts nearly cancel can be off by a larger one. A member with unlike atoms of an element gives the sort that its note names. Unless the quantity names an element, that atom can be of another element from one member to the next, as the one that binds comes first. Outside metals each face has its own zero, its vacuum level, so a change of binding energy between faces includes that of their potentials, and spectra wouldn't show it as it stands. Members can differ in their site and coverage, and their own records have the known errors."], "members": [{"member": "Sn(NMe₂)₄", "note": "3d5/2 of Sn in C6H18N3Sn, bonded to 3 N, and to O of the surface; its sort is unchecked against measurements", "r²SCAN": 492.81, "HSE06": 492.94, "PBEsol": 492.62}, {"member": "Sn(tBu)(NMe₂)₃", "note": "3d5/2 of Sn in C8H21N2Sn, bonded to 2 N and C, and to O of the surface; its sort is unchecked against measurements", "r²SCAN": 492.47, "HSE06": 492.58, "PBEsol": 492.29}], "agreement": {"margin": 0.1, "all methods": {"on_each_member's_sign": {"agree": 2, "disagree": 0}, "on_each_pair's_order": {"agree": 1, "disagree": 0}}, "HSE06 against r²SCAN": {"on_each_member's_sign": {"agree": 2, "disagree": 0}, "on_each_pair's_order": {"agree": 1, "disagree": 0}, "mean_difference": 0.12, "mean_absolute_difference_as_percent_of_the_mean_size": 0.0, "mean_absolute_difference_in_changes_between_members_as_percent_of_their_mean_size": 5.9}, "PBEsol against r²SCAN": {"on_each_member's_sign": {"agree": 2, "disagree": 0}, "on_each_pair's_order": {"agree": 1, "disagree": 0}, "mean_difference": -0.185, "mean_absolute_difference_as_percent_of_the_mean_size": 0.0, "mean_absolute_difference_in_changes_between_members_as_percent_of_their_mean_size": 2.9}}}, {"quantity": "N 1s binding energy from the clean face's vacuum level, in eV", "methods_and_checks": ["Plane-wave PAW DFT in VASP 6.6.1, as the difference of total energies with and without a core hole, corrected on a surface for the hole's periodic images. Each functional takes the same structure, which r²SCAN+rVV10 in our DFT code relaxed, mostly from a learned potential's proposal. Each element's binding energies are tied to one measured line, so the functionals' agreement on their size shows little, and it's their changes between members that test them. The runs have a frozen core, and on our test molecules r²SCAN's 2p shifts of Al, Si, P and S were on average 6 to 7% larger than all-electron PySCF's, by up to 0.6 eV, and some metals' were off by as large a share or more. A small shift whose initial- and final-state parts nearly cancel can be off by a larger one. A member with unlike atoms of an element gives the sort that its note names. Unless the quantity names an element, that atom can be of another element from one member to the next, as the one that binds comes first. Outside metals each face has its own zero, its vacuum level, so a change of binding energy between faces includes that of their potentials, and spectra wouldn't show it as it stands. Members can differ in their site and coverage, and their own records have the known errors."], "members": [{"member": "Sn(NMe₂)₄", "note": "1s of N in C6H18N3Sn, bonded to 2 C and Sn; the mean of 1 at 404.20 and 2 at 404.69 in r²SCAN; its sort is unchecked against measurements", "r²SCAN": 404.53, "HSE06": 404.62, "PBEsol": 404.68}, {"member": "Sn(tBu)(NMe₂)₃", "note": "1s of N in C8H21N2Sn, bonded to 2 C and Sn; its sort is unchecked against measurements", "r²SCAN": 404.14, "HSE06": 404.24, "PBEsol": 404.3}], "agreement": {"margin": 0.1, "all methods": {"on_each_member's_sign": {"agree": 2, "disagree": 0}, "on_each_pair's_order": {"agree": 1, "disagree": 0}}, "HSE06 against r²SCAN": {"on_each_member's_sign": {"agree": 2, "disagree": 0}, "on_each_pair's_order": {"agree": 1, "disagree": 0}, "mean_difference": 0.095, "mean_absolute_difference_as_percent_of_the_mean_size": 0.0, "mean_absolute_difference_in_changes_between_members_as_percent_of_their_mean_size": 2.6}, "PBEsol against r²SCAN": {"on_each_member's_sign": {"agree": 2, "disagree": 0}, "on_each_pair's_order": {"agree": 1, "disagree": 0}, "mean_difference": 0.155, "mean_absolute_difference_as_percent_of_the_mean_size": 0.0, "mean_absolute_difference_in_changes_between_members_as_percent_of_their_mean_size": 2.6}}}, {"quantity": "C 1s binding energy from the clean face's vacuum level, in eV", "methods_and_checks": ["Plane-wave PAW DFT in VASP 6.6.1, as the difference of total energies with and without a core hole, corrected on a surface for the hole's periodic images. Each functional takes the same structure, which r²SCAN+rVV10 in our DFT code relaxed, mostly from a learned potential's proposal. Each element's binding energies are tied to one measured line, so the functionals' agreement on their size shows little, and it's their changes between members that test them. The runs have a frozen core, and on our test molecules r²SCAN's 2p shifts of Al, Si, P and S were on average 6 to 7% larger than all-electron PySCF's, by up to 0.6 eV, and some metals' were off by as large a share or more. A small shift whose initial- and final-state parts nearly cancel can be off by a larger one. A member with unlike atoms of an element gives the sort that its note names. Unless the quantity names an element, that atom can be of another element from one member to the next, as the one that binds comes first. Outside metals each face has its own zero, its vacuum level, so a change of binding energy between faces includes that of their potentials, and spectra wouldn't show it as it stands. Members can differ in their site and coverage, and their own records have the known errors."], "members": [{"member": "Sn(NMe₂)₄", "note": "1s of C in C6H18N3Sn, bonded to 3 H and N; its sort is unchecked against measurements", "r²SCAN": 291.4, "HSE06": 291.44, "PBEsol": 291.33}, {"member": "Sn(tBu)(NMe₂)₃", "note": "1s of C in C8H21N2Sn, bonded to 3 H and N; its sort is unchecked against measurements", "r²SCAN": 291.39, "HSE06": 291.43, "PBEsol": 291.34}], "agreement": {"margin": 0.1, "all methods": {"on_each_member's_sign": {"agree": 2, "disagree": 0}, "on_each_pair's_order": {"agree": 0, "disagree": 0, "too_close_to_tell": 1}}, "HSE06 against r²SCAN": {"on_each_member's_sign": {"agree": 2, "disagree": 0}, "on_each_pair's_order": {"agree": 0, "disagree": 0, "too_close_to_tell": 1}, "mean_difference": 0.04, "mean_absolute_difference_as_percent_of_the_mean_size": 0.0, "mean_absolute_difference_in_changes_between_members_as_percent_of_their_mean_size": null}, "PBEsol against r²SCAN": {"on_each_member's_sign": {"agree": 2, "disagree": 0}, "on_each_pair's_order": {"agree": 0, "disagree": 0, "too_close_to_tell": 1}, "mean_difference": -0.06, "mean_absolute_difference_as_percent_of_the_mean_size": 0.0, "mean_absolute_difference_in_changes_between_members_as_percent_of_their_mean_size": null}}}, {"quantity": "shift from the substrate's own line, of a surface atom that the species has changed, in eV", "methods_and_checks": ["Plane-wave PAW DFT in VASP 6.6.1, as the difference of total energies with and without a core hole, corrected on a surface for the hole's periodic images. Each functional takes the same structure, which r²SCAN+rVV10 in our DFT code relaxed, mostly from a learned potential's proposal. Each element's binding energies are tied to one measured line, so the functionals' agreement on their size shows little, and it's their changes between members that test them. The runs have a frozen core, and on our test molecules r²SCAN's 2p shifts of Al, Si, P and S were on average 6 to 7% larger than all-electron PySCF's, by up to 0.6 eV, and some metals' were off by as large a share or more. A small shift whose initial- and final-state parts nearly cancel can be off by a larger one. A member with unlike atoms of an element gives the sort that its note names. Unless the quantity names an element, that atom can be of another element from one member to the next, as the one that binds comes first. Outside metals each face has its own zero, its vacuum level, so a change of binding energy between faces includes that of their potentials, and spectra wouldn't show it as it stands. Members can differ in their site and coverage, and their own records have the known errors."], "members": [{"member": "Sn(NMe₂)₄", "note": "1s of surface O bonded to Si, and to Sn of the species; its sort is unchecked against measurements", "r²SCAN": -0.79, "HSE06": -0.79, "PBEsol": -0.73}, {"member": "Sn(tBu)(NMe₂)₃", "note": "1s of surface O bonded to Si, and to Sn of the species; its sort is unchecked against measurements", "r²SCAN": -1.18, "HSE06": -1.2, "PBEsol": -1.14}], "agreement": {"margin": 0.1, "all methods": {"on_each_member's_sign": {"agree": 2, "disagree": 0}, "on_each_pair's_order": {"agree": 1, "disagree": 0}}, "HSE06 against r²SCAN": {"on_each_member's_sign": {"agree": 2, "disagree": 0}, "on_each_pair's_order": {"agree": 1, "disagree": 0}, "mean_difference": -0.01, "mean_absolute_difference_as_percent_of_the_mean_size": 1.0, "mean_absolute_difference_in_changes_between_members_as_percent_of_their_mean_size": 5.1}, "PBEsol against r²SCAN": {"on_each_member's_sign": {"agree": 2, "disagree": 0}, "on_each_pair's_order": {"agree": 1, "disagree": 0}, "mean_difference": 0.05, "mean_absolute_difference_as_percent_of_the_mean_size": 5.1, "mean_absolute_difference_in_changes_between_members_as_percent_of_their_mean_size": 5.1}}}]}